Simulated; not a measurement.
{"material": "amorphous SiO₂/largely crystalline HfO₂ with an oxide layer of Ba, at 3.6×10¹⁴ cations/cm²", "family": "thinner and thicker dipole layers between amorphous silica and largely crystalline hafnia", "design": {"dopant": "Ba", "codopant": null, "share": 50, "cations": 4}, "added_cations_1e14_per_cm2": {"Ba": 3.63}, "method": "Learned potentials made this structure. NEP89 quenched the two films, and PET-MAD relaxed them, and then, with every mass set to 25 u, melted the middle of the stack at 5000 K, held it at 3200 K for 4.5 ps, cooled it to 1400 K in 9 ps and then to 100 K, and relaxed it. r²SCAN at 500 eV (PAW, Γ point, dipole correction) then relaxed it for up to 12 steps, towards 0.12 eV/Å. Atoms tagged 0 stayed where the potentials put them, and those tagged 2 moved as one body. The undoped stacks' and crystalline oxides' values were calculated beforehand in the DFT code, with the same PAW files. A threshold shift is the vacuum step of a blank, which is the same stack with a layer of HfO₂, less this stack's. The blank's layer has as many cations as this one. What HSE06 adds to the blank is taken from a blank with eight. No cell was tested for whether bonds still join the silica to the hafnia.", "check_against_measurements": "At this dose the method failed its check. With La, Al and Y, mean shifts from the blank were 0.165 V off, where predicting no shift gives 0.166, though the three came out in the measured order. From the stack with no layer, which wasn't the check's zero, they were 0.05 V off. The measured values were interpolated or scaled from other doses, and the other elements and quantities are unchecked at this one. No measured shift was compared for Ba.", "limits": "There is no silicon channel, gate metal or fixed charge, and the layer was put at the interface by hand. The potentials have no explicit long-range electrostatics. PET-MAD's energies favour large dipoles more than r²SCAN's do, so it probably exaggerates differences between layers. The slab's free faces can set its gap. The melt's height is fixed by an assumed volume for each oxide, which the added thickness mostly repeats.", "note": "This is one small glass. Its step scatters from glass to glass by 0.6 to 1.2 V, depending on the layer, so only the mean of many is a prediction. A state's shares are as the DFT code divides it among the atoms, and another division would give other shares.", "zero_of_the_shifts": "The blank only adds HfO₂ to HfO₂, which should shift nothing, yet its vacuum step lies 0.21 ± 0.05 V from that of the stack with no layer, for an unknown cause. So the zero of these shifts is unsure by about that much, and those from the blank were mostly more negative than the measured ones.", "threshold_shift_of_all_cells_V": {"mean": -0.871, "standard_error": 0.087, "cells": 127, "mean_from_the_stack_with_no_layer": -0.658}, "r2SCAN": {"vacuum_step_hafnia_less_silica_eV": -0.233, "slab_gap_eV": 4.093, "highest_filled_state_shares": {"Si": 0.0, "O": 0.93, "Hf": 0.06, "Ba": 0.01}, "lowest_empty_state_shares": {"Si": 0.21, "O": 0.72, "Hf": 0.01, "Ba": 0.06}, "threshold_shift_V": -0.928, "largest_force_left_eV_per_angstrom": 0.067, "dopants": {"Ba": {"effective_coordination_number": 4.62, "oxygen_bond_angstrom": 2.666, "share_of_its_oxygens_on_Si": 0.67, "share_of_its_oxygens_on_Hf": 0.6}}, "Si_O_Si_bridges": 42, "oxygens_on_one_Si": 11, "O_O_bonds": 0}, "structure_from_the_learned_potentials": {"cell_angstrom": [10.5, 10.5, 28.0], "elements": "Si Si O O Si O O Si O Si Si Si O O O O Si Si O O O O Si O O O O O Si O Si O O O O O Si O Si O Si O O O O O O O O O Si O Si Si Si Si O Si O O O O O Si Si O O O O O O Si O Hf O Hf O O O O O O O O O Hf O Hf Hf O O O O O O Hf Hf O Hf Hf O O O O O O Hf Hf O Hf Hf Hf O O Hf O Hf O O Hf O Hf O O Hf Hf O Hf O O O O O O Hf O O O O Hf O Hf O O Ba Ba O O O Ba O Ba", "tags": "01100001000110100010110101011010010101101011100000010111000111101101010122212111112121121221121211112112222111212221222222221211222111221122111111111111", "positions_angstrom": [[4.136, 7.156, 6.31], [7.051, 9.247, 15.279], [7.574, 2.502, 11.228], [8.192, 3.64, 8.628], [0.783, 10.255, 5.962], [3.46, 0.611, 8.994], [5.888, 6.121, 8.529], [2.591, 7.602, 10.588], [10.328, 5.417, 7.907], [1.398, 2.364, 6.456], [1.23, 7.497, 5.881], [6.504, 5.569, 11.596], [8.051, 9.462, 14.046], [1.045, 3.868, 6.032], [2.776, 4.457, 10.698], [9.166, 0.664, 8.827], [3.33, 0.616, 7.387], [4.938, 7.411, 8.926], [5.406, 4.857, 10.682], [4.761, 0.127, 6.848], [5.87, 3.624, 15.244], [1.482, 3.901, 15.495], [5.347, 4.935, 7.507], [3.163, 0.863, 11.697], [4.253, 4.158, 8.416], [2.283, 6.81, 11.974], [7.31, 9.97, 7.063], [0.208, 5.236, 11.061], [9.417, 6.216, 11.066], [4.71, 5.647, 6.191], [8.406, 3.373, 10.24], [0.608, 2.029, 7.837], [0.932, 1.259, 5.327], [1.025, 0.782, 10.103], [3.703, 7.352, 7.869], [1.588, 6.793, 9.623], [5.804, 9.42, 7.132], [4.591, 2.487, 10.45], [2.102, 5.093, 14.61], [8.168, 1.87, 6.682], [10.452, 1.611, 9.256], [9.794, 10.191, 6.558], [5.961, 10.461, 15.354], [5.727, 0.594, 12.187], [2.326, 9.178, 10.593], [0.265, 6.257, 5.438], [1.03, 7.616, 7.511], [5.348, 8.243, 6.063], [2.071, 10.156, 6.98], [5.714, 8.797, 8.635], [7.937, 3.423, 7.055], [9.954, 2.818, 10.194], [8.584, 0.428, 7.306], [2.54, 0.267, 10.326], [4.211, 3.991, 10.055], [1.727, 5.265, 11.667], [6.418, 3.913, 6.878], [10.377, 4.962, 6.345], [2.784, 7.264, 5.453], [4.174, 7.395, 10.329], [9.279, 7.148, 12.308], [8.157, 5.02, 10.943], [1.538, 6.522, 15.142], [0.256, 6.779, 8.676], [5.048, 4.158, 13.968], [6.649, 7.105, 11.395], [2.973, 2.084, 6.757], [9.499, 7.118, 9.655], [0.846, 8.879, 5.111], [1.56, 4.647, 13.121], [8.918, 4.305, 6.1], [4.607, 1.674, 11.871], [3.68, 0.24, 22.825], [10.3, 7.237, 21.361], [6.166, 1.988, 21.061], [8.647, 5.494, 18.674], [6.163, 5.487, 21.068], [4.899, 7.19, 19.197], [10.007, 5.606, 17.12], [7.545, 0.227, 18.935], [3.759, 5.052, 14.384], [4.782, 1.923, 17.266], [0.914, 8.986, 21.069], [2.312, 7.254, 19.266], [0.912, 5.488, 21.075], [1.033, 7.109, 17.684], [2.562, 8.255, 17.049], [2.387, 1.988, 22.453], [6.104, 7.105, 17.3], [8.928, 3.736, 22.83], [8.889, 1.993, 20.866], [7.442, 3.747, 18.913], [9.957, 1.982, 17.075], [3.642, 1.995, 20.869], [6.467, 7.714, 15.358], [10.299, 3.738, 21.358], [3.531, 1.805, 18.79], [7.744, 9.389, 16.8], [0.608, 3.742, 17.24], [8.641, 2.004, 18.69], [6.164, 8.987, 21.066], [10.4, 8.919, 17.305], [10.004, 3.771, 19.13], [3.64, 8.986, 20.873], [3.678, 3.737, 22.828], [8.886, 5.487, 20.873], [2.386, 5.486, 22.458], [3.548, 8.87, 18.716], [7.327, 5.408, 17.04], [8.848, 9.062, 18.666], [2.385, 8.986, 22.456], [0.859, 0.39, 17.318], [8.928, 0.24, 22.82], [8.927, 7.238, 22.831], [7.635, 8.986, 22.454], [10.064, 7.208, 19.223], [10.303, 0.238, 21.353], [6.487, 3.736, 22.879], [3.637, 5.487, 20.871], [7.636, 1.988, 22.45], [3.677, 7.237, 22.826], [5.052, 0.238, 21.355], [6.489, 0.24, 22.879], [1.237, 3.736, 22.885], [3.597, 5.599, 18.827], [7.634, 5.486, 22.456], [4.556, 3.729, 19.136], [6.111, 0.315, 17.476], [1.24, 0.239, 22.879], [1.237, 7.24, 22.889], [6.486, 7.238, 22.882], [4.806, 5.525, 17.205], [5.088, 8.964, 17.356], [1.63, 0.142, 15.626], [5.049, 3.737, 21.354], [8.889, 8.984, 20.871], [4.84, 0.21, 19.229], [2.378, 0.034, 18.646], [0.915, 1.989, 21.066], [5.049, 7.235, 21.355], [10.045, 0.286, 19.182], [6.052, 3.716, 17.322], [7.598, 7.36, 18.656], [1.868, 2.347, 17.91], [3.257, 9.066, 14.798], [7.566, 9.351, 11.409], [7.294, 2.022, 17.072], [4.625, 2.84, 13.059], [6.22, 4.986, 13.098], [9.362, 7.048, 14.779], [1.929, 5.176, 17.893], [7.345, 1.784, 13.87]]}, "structure_after_r2SCAN": {"cell_angstrom": [10.5, 10.5, 28.0], "elements": "Si Si O O Si O O Si O Si Si Si O O O O Si Si O O O O Si O O O O O Si O Si O O O O O Si O Si O Si O O O O O O O O O Si O Si Si Si Si O Si O O O O O Si Si O O O O O O Si O Hf O Hf O O O O O O O O O Hf O Hf Hf O O O O O O Hf Hf O Hf Hf O O O O O O Hf Hf O Hf Hf Hf O O Hf O Hf O O Hf O Hf O O Hf Hf O Hf O O O O O O Hf O O O O Hf O Hf O O Ba Ba O O O Ba O Ba", "tags": "01100001000110100010110101011010010101101011100000010111000111101101010122212111112121121221121211112112222111212221222222221211222111221122111111111111", "positions_angstrom": [[4.136, 7.156, 6.31], [7.516, 9.03, 15.129], [7.618, 2.45, 11.2], [8.192, 3.64, 8.628], [0.783, 10.255, 5.962], [3.46, 0.611, 8.994], [5.888, 6.121, 8.529], [2.592, 7.59, 10.586], [10.328, 5.417, 7.907], [1.398, 2.364, 6.456], [1.23, 7.497, 5.881], [6.59, 5.517, 11.554], [8.443, 9.368, 13.873], [1.045, 3.868, 6.032], [2.839, 4.403, 10.692], [9.166, 0.664, 8.827], [3.33, 0.616, 7.387], [4.938, 7.411, 8.926], [5.467, 4.811, 10.67], [4.761, 0.127, 6.848], [6.164, 3.409, 15.125], [1.91, 3.546, 15.348], [5.347, 4.935, 7.507], [3.249, 0.857, 11.66], [4.253, 4.158, 8.416], [2.307, 6.771, 11.96], [7.31, 9.97, 7.063], [0.276, 5.186, 11.052], [9.477, 6.151, 11.058], [4.71, 5.647, 6.191], [8.436, 3.34, 10.225], [0.608, 2.029, 7.837], [0.932, 1.259, 5.327], [1.043, 0.767, 10.106], [3.703, 7.352, 7.869], [1.596, 6.786, 9.61], [5.804, 9.42, 7.132], [4.701, 2.432, 10.389], [2.39, 4.851, 14.565], [8.168, 1.87, 6.682], [10.472, 1.592, 9.252], [9.794, 10.191, 6.558], [6.345, 10.168, 15.218], [5.822, 0.432, 12.067], [2.326, 9.165, 10.603], [0.265, 6.257, 5.438], [1.03, 7.616, 7.511], [5.348, 8.243, 6.063], [2.071, 10.156, 6.98], [5.714, 8.797, 8.635], [7.937, 3.423, 7.055], [9.995, 2.824, 10.159], [8.584, 0.428, 7.306], [2.564, 0.252, 10.333], [4.274, 3.938, 10.052], [1.795, 5.213, 11.657], [6.418, 3.913, 6.878], [10.377, 4.962, 6.345], [2.784, 7.264, 5.453], [4.176, 7.386, 10.327], [9.335, 7.064, 12.304], [8.222, 4.973, 10.904], [1.862, 6.23, 15.232], [0.256, 6.779, 8.676], [5.309, 3.991, 13.897], [6.688, 7.055, 11.332], [2.973, 2.084, 6.757], [9.512, 7.097, 9.666], [0.846, 8.879, 5.111], [1.658, 4.596, 13.112], [8.918, 4.305, 6.1], [4.753, 1.573, 11.791], [4.178, -0.089, 22.651], [10.798, 6.908, 21.187], [6.664, 1.659, 20.887], [9.126, 5.187, 18.513], [6.662, 5.158, 20.894], [5.401, 6.861, 19.019], [10.443, 5.253, 16.962], [8.028, -0.079, 18.786], [4.014, 4.896, 14.257], [5.236, 1.598, 17.101], [1.413, 8.657, 20.895], [2.816, 6.937, 19.056], [1.41, 5.159, 20.901], [1.537, 6.788, 17.464], [3.049, 7.995, 16.863], [2.885, 1.66, 22.279], [6.567, 6.782, 17.132], [9.427, 3.408, 22.656], [9.387, 1.664, 20.692], [7.917, 3.428, 18.766], [10.416, 1.658, 16.926], [4.14, 1.666, 20.695], [7.029, 7.462, 15.209], [10.798, 3.409, 21.184], [3.994, 1.478, 18.628], [8.26, 9.21, 16.604], [1.06, 3.412, 17.116], [9.112, 1.694, 18.531], [6.663, 8.658, 20.892], [10.864, 8.584, 17.1], [10.479, 3.444, 18.977], [4.139, 8.657, 20.699], [4.176, 3.408, 22.654], [9.385, 5.158, 20.699], [2.884, 5.157, 22.284], [4.043, 8.552, 18.541], [7.769, 5.084, 16.898], [9.353, 8.754, 18.497], [2.884, 8.657, 22.282], [1.334, 0.081, 17.147], [9.427, -0.089, 22.646], [9.425, 6.908, 22.657], [8.133, 8.657, 22.28], [10.551, 6.882, 19.037], [10.801, -0.091, 21.179], [6.985, 3.407, 22.705], [4.135, 5.158, 20.697], [8.135, 1.66, 22.276], [4.175, 6.908, 22.652], [5.551, -0.091, 21.181], [6.988, -0.09, 22.705], [1.735, 3.407, 22.711], [4.064, 5.279, 18.662], [8.133, 5.157, 22.282], [5.057, 3.41, 18.954], [6.585, 0.02, 17.345], [1.738, -0.09, 22.705], [1.735, 6.911, 22.715], [6.985, 6.909, 22.708], [5.244, 5.23, 17.026], [5.591, 8.65, 17.19], [2.089, -0.102, 15.443], [5.547, 3.408, 21.18], [9.387, 8.655, 20.697], [5.324, -0.109, 19.061], [2.875, -0.288, 18.454], [1.413, 1.66, 20.892], [5.548, 6.906, 21.181], [10.541, -0.045, 19.007], [6.489, 3.412, 17.212], [8.097, 7.078, 18.422], [2.329, 2.018, 17.765], [3.837, 8.938, 14.682], [7.748, 9.243, 11.362], [7.74, 1.737, 16.895], [4.837, 2.704, 12.988], [6.416, 4.886, 13.038], [9.787, 6.896, 14.747], [2.39, 4.832, 17.754], [7.585, 1.593, 13.823]]}, "run_times": ["melt and quench of 2 cells with the learned potential PET-MAD, 64 runs (152 atoms): 2,449 to 5,325 s each on 4 vCPUs (AMD EPYC, Intel Xeon).", "r²SCAN relaxation, 127 runs (152 atoms): 85 to 1,193 s each on 16 vCPUs (AMD EPYC, Intel Xeon).", "HSE06 single point, 4 runs (152 atoms): 328 to 542 s each on 16 vCPUs (AMD EPYC)."]}